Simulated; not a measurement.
{"formula": "Au4BrCl3", "space_group": "Cmm2", "property": "Mössbauer parameters", "of": {"nucleus": "197Au"}, "method": {"name": "r²SCAN+rVV10", "program": "dft", "known_error": "Those of linear gold(I) were 11 to 38% too small, and those of square-planar gold(III) up to 1.9 mm/s off, most of all where the measured one is near zero."}, "notes": ["Spin–orbit coupling is left out, which can move the gradients at and beside Au. In our tests it moved some heavy elements' by next to nothing, and Bi's in Bi₂Se₃ by over half.", "The remaining notes are on the crystal's structure and ground state.", "In our tests on compounds of Rh, Ir, Pd, Pt or Au with oxygen or a halogen, the gap in r²SCAN+rVV10 was typically 30 to 50% narrower than HSE06's, which may itself be too wide."], "structure": {"cell": {"a": 5.967, "b": 5.934, "c": 11.3}, "sites": [["Au", "4d", 0.2504, 0, 0], ["Au", "4e", 0, 0.2505, 0.5149], ["Br", "2a", 0, 0, 0.3419], ["Cl", "2a", 0, 0, 0.8414], ["Cl", "2b", 0, 0.5, 0.1594], ["Cl", "2b", 0, 0.5, 0.6765]], "relaxed_in": "r²SCAN+rVV10", "starting_structure": "a calculated one from the Open Quantum Materials Database"}, "values": {"sites": {"Au1": {"isomer_shift_mm_per_s": null, "quadrupole_splitting_mm_per_s": -2.88, "Vzz_1e21_V_per_m2": -26.3, "asymmetry": 0.45, "Vzz_axis": "towards a neighbouring Cl"}, "Au2": {"isomer_shift_mm_per_s": null, "quadrupole_splitting_mm_per_s": -2.78, "Vzz_1e21_V_per_m2": -25.6, "asymmetry": 0.38, "Vzz_axis": "along its bonds to Br and Cl"}}}, "ground_state": {"method": "r²SCAN+rVV10", "program": "dft", "energy_above_hull_meV_per_atom": 17, "magnetic_order": "none"}, "notes_on_the_results": {"notes": ["The parameters are for atoms at rest. Velocities are for the γ ray of 77.3 keV. The splitting has the sign of eQVzz, for the ground level's tabulated quadrupole moment Q of +547 mb (Stone, IAEA, INDC(NDS)-0833, 2021). A site's number counts its element's sites in the structure's order.", "At Au1 the isomer shift comes out as −0.82 mm/s.", "At Au2 the isomer shift comes out as −0.88 mm/s.", "By Löwdin's projections in the DFT code, Au1's d orbitals hold 9.71 electrons, and dxy + dx²−y² − (dxz + dyz)/2 − dz² is +0.22, with z along the axis of Vzz; Au2's d orbitals hold 9.73 electrons, and dxy + dx²−y² − (dxz + dyz)/2 − dz² is +0.20, with z along the axis of Vzz. These counts move charge from anions to cations, so they compare only between sites with like neighbours, and to about 0.03 electron. A positive imbalance makes Vzz more positive, but uneven p orbitals, which aren't counted, often outweigh it.", "The isomer shift is against a source in Pt, from the density at the nucleus by a straight line that is fitted to the measured shifts of 12 sites. It misses those by nearly a fifth of their range, so the shift isn't given as a value."]}, "run_times": {"this_property": ["r²SCAN+rVV10 single point with electric field gradients (8 atoms, 196 k-points): 24 s on 4 vCPUs (Intel Xeon).", "r²SCAN+rVV10 single point (8 atoms, 196 k-points): 22 s on 4 vCPUs (AMD EPYC).", "Together these used 3.1 vCPU-minutes."]}}